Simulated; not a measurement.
{"formula": "CdF2", "space_group": "Fm-3m", "property": "a structure, formation energy and energy above competing phases from up to four learned potentials", "method": {"name": "a look by learned potentials, starting from the crystal as relaxed in r²SCAN", "program": "UPET 0.3.1; MACE 0.3.16; ASE 3.30", "run_in": "the learned potential PET-MAD", "as_run": ["Learned potentials relaxed the crystal again, with its symmetry kept, so the structure and all values here come from their relaxations and not from DFT's. They give no moments and no gap. This is PET-MAD's structure."], "in_general": "Up to four learned potentials, and not DFT, relax the crystal, its elements and its likeliest competing phases: PET-MAD 1.6 and PET-OMATPES, which learned r²SCAN, and PET-OMat and MACE-MPA-0, which learned PBE. The first that suits it gives the values. None has dispersion or tells magnetic orders apart. For nine in ten dense, nonmagnetic crystals, volume was within 1% of r²SCAN's, and energy above competing phases within 25 meV per atom. ASE relaxes each structure, and our own scripts compare their energies. A gas is taken as a solid, with a fixed correction to r²SCAN's gas in the potentials that learned that functional."}, "notes": ["potential | learned from | space group | volume (Å³ per atom) | formation energy (eV per atom) | height above the lowest mixture (meV per atom) | height above the formula's lowest other listed structure (meV per atom)", "Fixed settings of the potentials' relaxations of a crystal and its competing phases, unless a run says otherwise: BFGS moves the atoms and the cell together, in steps of up to 0.15 Å, until the forces are under 0.003 eV/Å or ten energies in a row lie within 0.04 meV per atom. It stops after 300 steps, or fewer in a cell of over 20 atoms, and has then settled only if its energy moved by under 2 meV per atom in the last fifth of those steps."], "structure": {"cell": {"a": 5.388}, "sites": [["Cd", "4a", 0, 0, 0], ["F", "8c", 0.25, 0.25, 0.25]], "relaxed_in": "r²SCAN", "starting_structure": "a measured one from the Crystallography Open Database"}, "values": {"volume_in_a_learned_potential_at_its_own_relaxed_structure_in_Å³_per_atom": 13.0, "formation_energy_in_a_learned_potential_at_its_own_relaxed_structures_in_eV_per_atom": -2.51, "energy_above_competing_phases_in_a_learned_potential_at_its_own_relaxed_structures_in_meV_per_atom": -871}, "notes_on_the_results": {"notes": ["Learned potentials relaxed the crystal again, with its symmetry kept, so the structure and all values here come from their relaxations and not from DFT's. They give no moments and no gap. This is PET-MAD's structure.", "Relaxed CdF₂: space group Fm-3m, 3 atoms in the primitive cell, 13.00 Å³ per atom, 6.41 g/cm³", "{\"group\": \"Fm-3m\", \"cell\": {\"a\": 5.383}, \"sites\": [[\"Cd\", \"4a\", 0, 0, 0], [\"F\", \"8c\", 0.25, 0.25, 0.25]]}", "Neighbours: Cd has 8 F at 2.33 Å [CdF₈ cube]. F has 4 Cd at 2.33 Å. The shortest Cd–Cd distance is 3.81 Å.", "PET-MAD | r²SCAN | Fm-3m | 13.00 | −2.510 | −871 | −34", "PET-OMATPES | r²SCAN | Fm-3m | 13.13 | −2.483 | −849 | −29", "PET-OMat | PBE | Fm-3m | 13.80 | −2.176 | −750 | −47", "MACE-MPA-0 | PBE | Fm-3m | 13.81 | −2.170 | −747 | −44", "Each potential's energies are on its own scale. It relaxed the elements too, and the listed phases that were likeliest to compete: one compound of another formula and one other structure of this formula. In PET-MAD the energy above these competing phases is −871 meV per atom, which is the height above the mixture.", "In PET-MAD and PET-OMATPES, the lowest mixture is 78% Cd₃F₄ (from Alexandria, space group Cmmm, relaxed from C2/m) and 22% elemental F (based on a solid in space group Cmce, relaxed from C2/c), by atoms. In PET-OMat, it is 78% Cd₃F₄ (from Alexandria, space group Cmmm, relaxed from C2/m) and 22% elemental F (based on a solid in space group C2/m, relaxed from C2/c), by atoms. In MACE-MPA-0, it is 78% Cd₃F₄ (from Alexandria, space group Cmmm, relaxed from C2/m) and 22% elemental F (based on a solid in space group C2/c), by atoms. In each potential, the formula's lowest other listed structure is CdF₂ (from the Materials Project, space group Pnma).", "Relaxing the crystal took 2 steps in PET-MAD, 2 steps in PET-OMATPES (from PET-MAD's result), 4 steps in PET-OMat and 3 steps in MACE-MPA-0."]}, "run_times": {"this_calculation": ["The learned potentials MACE-MPA-0, PET-MAD, PET-OMat and PET-OMATPES, relaxation in each, 8 runs: from 16 s (3 atoms) to 36 s (12 atoms) on 4 vCPUs (AMD EPYC), summing to 3.4 min."]}}